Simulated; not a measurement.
{"reaction": "Ta(NtBu)(NEtMe)3 + SiH4 → Ta(NtBu)H(NEtMe)2 + SiH3(NEtMe)", "what": "Exchange of NEtMe in (tert-butylimido)tris(ethylmethylamido)tantalum (TBTEMT) with SiH4, giving the hydride and SiH3–NEtMe, in the gas", "ligands": {"NtBu": "tert-butylimido", "NEtMe": "ethylmethylamido"}, "about": "Each species is calculated as one uncharged molecule in vacuum, in its lowest form found, whatever its form in a real solid, liquid or vapour. Molecules are chosen to fill series, and some have never been made.", "series": ["Exchange of X in Ta(NtBu)X3 with SiH4, giving the hydride and SiH3–X, in the gas", "Exchange of NEtMe in Ta(NtBu)(NEtMe)3 with a co-reactant, in the gas"], "method": {"program": "The DFT code, in Gaussian basis sets, with all electrons and scalar relativity (X2C).", "structures": "Shapes, conformers and spins were searched with the learned potential OrbMol-v2. The lowest few of each spin were then relaxed in PBE0-D3(BJ), which also gave the harmonic vibrations. That used x2c-TZVPPall on C and H, and the energies' basis on other atoms.", "energies": "Single points on those structures, each with a search for lower electronic states, in x2c-TZVPPall (quadruple zeta from K on) with added diffuse functions, and with no counterpoise correction. Open shells are unrestricted, and so is a singlet where that lowers it. Each species has the spin that is lowest in ωB97M-V, which is the main method. ωB97M(2) is a double hybrid.", "thermal_terms": "An ideal gas at 1 bar, of rigid rotors with PBE0-D3(BJ)'s unscaled harmonic vibrations. The entropy of modes under about 100 cm⁻¹ is damped by Grimme's formula. Only one conformer counts, so entropies and free energies of floppy molecules are rough. All the methods share these terms, and the spin–orbit shift.", "charges_and_bond_orders": "Intrinsic charges and spin populations come from the DFT code's own form of intrinsic atomic orbitals, and bond orders are Wiberg–Mayer indices in similar orbitals.", "spin_orbit_coupling": "Its shift is that of self-consistent two-component PBE0, in a triple-zeta basis with spin–orbit core potentials on heavy atoms. A light degenerate radical has its first-order lowering instead, and a free F, Cl or Br atom has its hydride's shift plus that lowering (an atom's from the DFT code's built-in PBE atom)."}, "check_against_measurements": "This reaction counts as unchecked, as the check had too few cases like it. On 30 measured exchange enthalpies (nearly all the mean, per ligand, of replacing all of a centre's halides, methyls or hydrides with HF or water), ωB97M-V is off by a mean of 5 kJ/mol (11%), and passes the marks that were set beforehand.", "check_of_the_search": "Of 139 random reactions that were searched again, with 2.5 times the effort and other random starts, 0 of 263 species and 2 of 32 saddles came out over 4 kJ/mol lower. The largest fall in a barrier was 41 kJ/mol (13%). The reaction enthalpies moved by a mean of 0.1 kJ/mol (0.04%). That leaves out 1 whose repeat hadn't ended.", "products_less_reactants": {"enthalpy_at_298_K_kJ_per_mol": {"ωB97M-V": 47.3, "PBE0-D3(BJ)": 49.9, "r²SCAN-D4": 53.3, "ωB97M(2)": 52.2}, "agreement": "The 4 values agree on its sign. They span 6 kJ/mol, or 13% of ωB97M-V's.", "its_parts_kJ_per_mol": {"ωB97M-V electronic energy": 47.0, "spin–orbit shift": -0.3, "PBE0-D3(BJ) zero-point energy": 3.5, "heating to 298 K": -3.0}, "PBE0-D3(BJ)_entropy_at_298_K_J_per_mol_K": 55, "ωB97M-V_Gibbs_energy_at_1_bar_kJ_per_mol": {"298 K": 31, "500 K": 18, "700 K": 6}, "D3(BJ)_dispersion's_part_of_PBE0's_value_kJ_per_mol": 17.8}, "barrier": {"path": "One step, in the reactant's spin, in which one molecule of silane passes a hydrogen to the centre and takes the ligand, through a four-membered ring. No other mechanism was searched, and one may be faster.", "search": "It's the lowest found in 48 tries with the learned potential OrbMol-v2, refined in PBE0-D3(BJ). Only the potential's own saddle, which lies close by, was followed downhill to both sides.", "check_against_measurements": "This kind of step is unchecked, as the check had no such case. A check on 9 measured activation energies (of β-hydride elimination from alkyls of B, Al and Ga, and of the decay of SiH4, Si2H6 and GeH4) missed its marks, as only 5 gave a saddle in PBE0. With ωB97M-V added for such saddles, 9 of the same cases give one, and ωB97M-V is off by a mean of 10 kJ/mol (6.3%), and most on Si2H6, whose saddle lies under its products. Its changes between like molecules are 83% off, and too few are clear for a verdict.", "notes": ["In enthalpy the saddle lies below the separate products, so parting those takes more than this barrier."], "from_the_separate_reactants_to_the_saddle_without_tunnelling": {"enthalpy_at_298_K_kJ_per_mol": {"ωB97M-V": 41.4, "PBE0-D3(BJ)": 32.8, "r²SCAN-D4": 40.2, "ωB97M(2)": 38.7}, "agreement": "The 4 values agree on its sign. They span 9 kJ/mol, or 21% of ωB97M-V's.", "its_parts_kJ_per_mol": {"ωB97M-V electronic energy": 36.4, "spin–orbit shift": 0.3, "PBE0-D3(BJ) zero-point energy": 10.3, "heating to 298 K": -5.6}, "PBE0-D3(BJ)_entropy_at_298_K_J_per_mol_K": -177, "ωB97M-V_Gibbs_energy_at_1_bar_kJ_per_mol": {"298 K": 94, "500 K": 130, "700 K": 165}, "D3(BJ)_dispersion's_part_of_PBE0's_value_kJ_per_mol": -30.2}, "saddle_in_PBE0-D3(BJ)": {"imaginary_wavenumber_cm⁻¹": 199, "breaking": [{"bond": "Si–H", "length_Å": 1.639, "order": 0.54}, {"bond": "Ta–N", "length_Å": 2.23, "order": 0.45}], "forming": [{"bond": "Ta–H", "length_Å": 2.012, "order": 0.23}, {"bond": "N–Si", "length_Å": 1.967, "order": 0.47}], "moving_hydrogen's_intrinsic_charge_e": -0.24, "centre's_intrinsic_charge_e": 1.31, "atoms_Å": "Ta 0.000 0.000 0.000; C 2.738 -2.725 -0.954; C 2.825 -1.469 -0.087; C 3.175 -1.851 1.351; C 3.889 -0.524 -0.643; N 1.552 -0.815 -0.096; H 3.693 -3.256 -0.962; H 2.480 -2.462 -1.982; H 1.968 -3.397 -0.571; H 4.148 -2.346 1.392; H 2.424 -2.530 1.758; H 3.207 -0.962 1.982; H 4.868 -1.009 -0.654; H 3.641 -0.225 -1.663; H 3.954 0.375 -0.029; C 1.962 2.858 -0.846; C 0.649 3.216 -0.186; N 0.075 2.140 0.622; C -1.256 2.549 1.070; H 2.734 2.636 -0.111; H 1.849 1.989 -1.496; H 2.305 3.696 -1.455; H -0.082 3.499 -0.953; H 0.780 4.095 0.462; H -1.910 2.785 0.225; H -1.725 1.758 1.666; H -1.191 3.441 1.707; C -3.396 -1.793 -0.781; C -2.721 -1.031 0.350; N -1.327 -1.370 0.545; C -1.118 -2.677 1.113; H -3.422 -2.864 -0.578; H -4.425 -1.455 -0.915; H -2.852 -1.638 -1.714; H -2.807 0.045 0.140; H -3.275 -1.184 1.288; H -1.451 -3.482 0.446; H -0.059 -2.828 1.311; H -1.662 -2.786 2.061; C -0.219 -1.258 -3.738; C 0.355 -0.019 -3.068; N -0.409 0.421 -1.914; C -1.590 1.158 -2.297; H 0.380 -1.540 -4.606; H -0.224 -2.093 -3.035; H -1.243 -1.097 -4.083; H 1.374 -0.230 -2.745; H 0.414 0.802 -3.798; H -2.174 1.461 -1.425; H -1.330 2.075 -2.845; H -2.263 0.574 -2.937; Si 1.018 1.701 2.292; H 0.183 0.326 1.977; H 0.833 3.157 2.680; H 2.387 1.493 1.766; H 1.092 1.155 3.703"}}, "rates": {"method": "Transition-state theory for this one path, with no tunnelling or recrossing, for a free precursor molecule in 100 Pa of the co-reactant. It's capped where the step or its reverse would outrun the collisions of hard spheres 5 Å across. It's the forward rate alone, in the high-pressure limit, so a small molecule at a reactor's pressure can be far slower, and a surface far faster. The rates aren't checked against measurements, and an error of 10 kJ/mol changes one 8-fold at 300 °C. The methods share their entropies, whose error can be tenfold too, and isn't in the spread.", "200 °C": {"log10_of_the_rate_per_s": {"ωB97M-V": -3.8, "PBE0-D3(BJ)": -2.9, "r²SCAN-D4": -3.7, "ωB97M(2)": -3.5}, "spread_across_methods_in_powers_of_ten": 0.9, "in_ωB97M-V": {"set_by": "the saddle", "ΔH_kJ_per_mol": 41, "log10_of_the_prefactor_of_exp(−ΔH/RT)_per_s": 0.7}}, "300 °C": {"log10_of_the_rate_per_s": {"ωB97M-V": -2.9, "PBE0-D3(BJ)": -2.1, "r²SCAN-D4": -2.8, "ωB97M(2)": -2.7}, "spread_across_methods_in_powers_of_ten": 0.8, "in_ωB97M-V": {"set_by": "the saddle", "ΔH_kJ_per_mol": 42, "log10_of_the_prefactor_of_exp(−ΔH/RT)_per_s": 0.9}}, "400 °C": {"log10_of_the_rate_per_s": {"ωB97M-V": -2.3, "PBE0-D3(BJ)": -1.6, "r²SCAN-D4": -2.2, "ωB97M(2)": -2.1}, "spread_across_methods_in_powers_of_ten": 0.7, "in_ωB97M-V": {"set_by": "the saddle", "ΔH_kJ_per_mol": 42, "log10_of_the_prefactor_of_exp(−ΔH/RT)_per_s": 1.0}}}, "species": [{"species": "Ta(NtBu)(NEtMe)3", "name": "(tert-butylimido)tris(ethylmethylamido)tantalum (TBTEMT)", "formula": "C13H33N4Ta", "spin": "singlet", "starts_relaxed": {"by the learned potential": 56, "by DFT, until clearly higher": 2}, "in_PBE0-D3(BJ)": {"bonds_to_the_centre": [{"ligand": "NtBu", "count": 1, "distances_Å": {"Ta–N": 1.775}, "bond_order": 2.0, "relaxed_force_constant_N_per_m": 711, "ligand's_intrinsic_charge_e": -0.44}, {"ligand": "NEtMe", "count": 1, "distances_Å": {"Ta–N": 2.015}, "bond_order": 0.87, "relaxed_force_constant_N_per_m": 311, "ligand's_intrinsic_charge_e": -0.36}, {"ligand": "NEtMe", "count": 1, "distances_Å": {"Ta–N": 1.978}, "bond_order": 1.0, "relaxed_force_constant_N_per_m": 348, "ligand's_intrinsic_charge_e": -0.27}, {"ligand": "NEtMe", "count": 1, "distances_Å": {"Ta–N": 1.993}, "bond_order": 0.94, "relaxed_force_constant_N_per_m": 338, "ligand's_intrinsic_charge_e": -0.32}], "angles_degrees": {"N–Ta–N": [107, 109, 110, 114]}, "centre's_charge_e": {"intrinsic": 1.39, "Bader": 2.55}, "dipole_moment_D": 1.58, "highest_filled_level_eV": -5.77, "orbital_gap_eV": 5.49, "zero_point_energy_kJ_per_mol": 1199.7, "entropy_at_298_K_J_per_mol_K": 725, "strongest_harmonic_infrared_bands_[cm⁻¹,km/mol]": [[1341, 380], [2976, 350], [2991, 112], [3049, 114], [3127, 244]], "atoms_Å": "Ta 0.000 0.000 0.000; C 2.880 -2.605 1.153; C 2.909 -1.216 0.513; C 3.595 -0.231 1.460; C 3.679 -1.281 -0.806; N 1.569 -0.789 0.261; H 3.892 -2.972 1.338; H 2.365 -3.311 0.500; H 2.347 -2.570 2.106; H 4.617 -0.546 1.684; H 3.039 -0.162 2.397; H 3.630 0.764 1.013; H 4.707 -1.614 -0.642; H 3.196 -1.977 -1.494; H 3.707 -0.299 -1.280; C 1.753 2.614 -0.994; C 0.924 2.952 0.227; N -0.049 1.935 0.562; C -0.935 2.397 1.608; H 2.304 1.681 -0.850; H 1.122 2.498 -1.877; H 2.480 3.404 -1.192; H 0.396 3.901 0.048; H 1.589 3.136 1.086; H -1.499 3.284 1.287; H -1.652 1.624 1.889; H -0.381 2.675 2.516; C -3.386 -1.788 -0.162; C -2.722 -0.724 0.698; N -1.342 -1.005 1.050; C -1.183 -2.097 1.979; H -3.441 -2.746 0.356; H -4.405 -1.491 -0.421; H -2.820 -1.929 -1.084; H -2.764 0.234 0.160; H -3.306 -0.564 1.617; H -1.538 -3.051 1.572; H -0.132 -2.214 2.231; H -1.743 -1.905 2.905; C 1.228 -0.237 -3.838; C 0.275 -0.989 -2.921; N -0.395 -0.149 -1.948; C -1.448 0.658 -2.523; H 1.693 -0.921 -4.551; H 0.716 0.538 -4.411; H 2.018 0.237 -3.253; H -0.480 -1.511 -3.528; H 0.831 -1.758 -2.382; H -1.910 1.295 -1.764; H -1.078 1.330 -3.307; H -2.239 0.036 -2.966"}}, {"species": "SiH4", "name": "silane", "formula": "H4Si", "smiles": "[SiH4]", "spin": "singlet"}, {"species": "Ta(NtBu)H(NEtMe)2", "name": "(tert-butylimido)bis(ethylmethylamido)hydridotantalum", "formula": "C10H26N3Ta", "spin": "singlet", "starts_relaxed": {"by the learned potential": 48, "by DFT, until clearly higher": 2}, "in_PBE0-D3(BJ)": {"bonds_to_the_centre": [{"ligand": "NtBu", "count": 1, "distances_Å": {"Ta–N": 1.76}, "bond_order": 2.1, "relaxed_force_constant_N_per_m": 758, "ligand's_intrinsic_charge_e": -0.38}, {"ligand": "H", "count": 1, "distances_Å": {"Ta–H": 1.798}, "bond_order": 0.77, "relaxed_force_constant_N_per_m": 180, "ligand's_intrinsic_charge_e": -0.34}, {"ligand": "NEtMe", "count": 2, "distances_Å": {"Ta–N": 1.982}, "bond_order": 1.0, "relaxed_force_constant_N_per_m": 341, "ligand's_intrinsic_charge_e": -0.28}], "angles_degrees": {"H–Ta–N": [105, 108], "N–Ta–N": [108, 109, 118]}, "centre's_charge_e": {"intrinsic": 1.26, "Bader": 2.42}, "dipole_moment_D": 2.88, "highest_filled_level_eV": -6.35, "orbital_gap_eV": 6.03, "zero_point_energy_kJ_per_mol": 928.3, "entropy_at_298_K_J_per_mol_K": 623, "strongest_harmonic_infrared_bands_[cm⁻¹,km/mol]": [[1349, 414], [1792, 238], [2998, 238], [3125, 138], [3132, 142]], "atoms_Å": "Ta 0.000 0.000 0.000; C 3.041 2.448 0.765; C 2.912 1.285 -0.218; C 3.949 0.211 0.111; C 3.125 1.791 -1.645; N 1.603 0.718 -0.109; H 4.029 2.909 0.695; H 2.286 3.206 0.551; H 2.895 2.099 1.788; H 3.794 -0.168 1.122; H 3.862 -0.625 -0.585; H 4.962 0.615 0.043; H 2.373 2.541 -1.894; H 4.116 2.237 -1.755; H 3.036 0.969 -2.357; H -1.121 1.255 -0.635; C 1.812 -3.159 -1.582; C 0.988 -2.002 -2.126; N -0.062 -1.557 -1.225; C -1.189 -2.466 -1.184; H 1.200 -4.042 -1.388; H 2.298 -2.869 -0.649; H 2.585 -3.446 -2.298; H 1.646 -1.156 -2.326; H 0.536 -2.288 -3.085; H -1.628 -2.586 -2.182; H -0.918 -3.461 -0.813; H -1.982 -2.084 -0.535; C -1.701 -2.339 2.620; C -1.735 -0.897 2.139; N -0.430 -0.303 1.903; C 0.336 -0.075 3.104; H -2.714 -2.728 2.736; H -1.201 -2.425 3.585; H -1.168 -2.970 1.906; H -2.290 -0.276 2.855; H -2.323 -0.840 1.210; H -0.231 0.536 3.819; H 0.609 -1.009 3.610; H 1.255 0.453 2.857"}}, {"species": "SiH3(NEtMe)", "name": "(ethylmethylamino)silane", "formula": "C3H11NSi", "spin": "singlet", "starts_relaxed": {"by the learned potential": 24, "by DFT, until clearly higher": 3}, "in_PBE0-D3(BJ)": {"bonds_to_the_centre": [{"ligand": "H", "count": 1, "distances_Å": {"Si–H": 1.496}, "bond_order": 0.89, "relaxed_force_constant_N_per_m": 265, "ligand's_intrinsic_charge_e": -0.17}, {"ligand": "H", "count": 2, "distances_Å": {"Si–H": 1.486}, "bond_order": 0.94, "relaxed_force_constant_N_per_m": 279, "ligand's_intrinsic_charge_e": -0.14}, {"ligand": "NEtMe", "count": 1, "distances_Å": {"Si–N": 1.716}, "bond_order": 0.89, "relaxed_force_constant_N_per_m": 422, "ligand's_intrinsic_charge_e": -0.33}], "angles_degrees": {"H–Si–H": [107, 111], "H–Si–N": [108, 116]}, "centre's_charge_e": {"intrinsic": 0.78, "Bader": 2.82}, "dipole_moment_D": 1.12, "highest_filled_level_eV": -6.36, "orbital_gap_eV": 6.15, "zero_point_energy_kJ_per_mol": 356.1, "entropy_at_298_K_J_per_mol_K": 361, "strongest_harmonic_infrared_bands_[cm⁻¹,km/mol]": [[971, 323], [1238, 87], [2152, 170], [2215, 217], [2993, 72]], "atoms_Å": "Si 0.000 0.000 0.000; H 0.725 -1.274 -0.298; H -0.505 0.523 -1.296; H 0.982 0.931 0.613; C -0.967 -1.571 3.093; C -1.137 -0.176 2.508; N -1.332 -0.135 1.073; C -2.602 -0.643 0.613; H -1.845 -2.192 2.906; H -0.100 -2.073 2.658; H -0.823 -1.519 4.174; H -0.257 0.428 2.749; H -1.992 0.319 2.987; H -2.718 -1.727 0.747; H -3.422 -0.153 1.150; H -2.729 -0.429 -0.450"}}], "run_times": ["search over shapes, conformers and spins, with the learned potential OrbMol-v2, 4 runs (5 to 51 atoms): 10 to 1,245 s each on 4 vCPUs (AMD EPYC).", "PBE0-D3(BJ) relaxations and vibrations, in the DFT code (51 atoms): 1,061 s on 32 vCPUs (AMD EPYC).", "single points in four functionals, with PBE0's charges and bond orders, in the DFT code, 2 runs (51 to 56 atoms): 357 to 441 s each on 32 vCPUs (AMD EPYC).", "PBE0-D3(BJ) relaxations and vibrations, in the DFT code, 2 runs (5 to 16 atoms): 10 to 67 s each on 4 vCPUs (AMD EPYC).", "single points in four functionals, with PBE0's charges and bond orders, in the DFT code, 2 runs (5 to 16 atoms): 12 to 74 s each on 4 vCPUs (AMD EPYC).", "PBE0-D3(BJ) relaxations and vibrations, in the DFT code (40 atoms): 638 s on 16 vCPUs (AMD EPYC).", "single points in four functionals, with PBE0's charges and bond orders, in the DFT code (40 atoms): 247 s on 16 vCPUs (AMD EPYC).", "PBE0 single points without and with spin–orbit coupling, in the DFT code, 3 runs (40 to 56 atoms): 28 to 87 s each on 16 vCPUs (AMD EPYC).", "PBE0 single points without and with spin–orbit coupling, in the DFT code, 2 runs (5 to 16 atoms): 2 to 12 s each on 4 vCPUs (AMD EPYC).", "search for the saddle point, with the learned potential OrbMol-v2 (56 atoms): 2,769 s on 4 vCPUs (Intel Xeon).", "PBE0-D3(BJ) saddle search and vibrations, in the DFT code (56 atoms): 899 s on 32 vCPUs (AMD EPYC)."]}